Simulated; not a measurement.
{"formula": "RbAuI3", "space_group": "C2/m", "property": "the gap's shift by zero-point motion and by warming, and its slope", "method": {"name": "the gap with temperature, starting from the crystal as relaxed in r²SCAN+rVV10", "program": "VASP 6.6.1; our DFT code; the learned potential PET-OMAD; the learned potential PET-MAD; the learned potential PET-OMat", "settings": {"functional": "r2SCAN"}, "run_in": "r²SCAN", "in_general": "Second-order perturbation theory (Allen, Heine and Cardona, non-adiabatic) shifts the ground state's band edges by PBEsol's or r²SCAN's harmonic phonons, corrected for long polar waves. Thermal expansion comes from a learned potential, which relaxes the crystal itself, and its effect from the ground state's method. Anharmonicity, spin–orbit coupling and excitons are omitted. PBE's zero-point shifts mostly lie within 25% of measured ones (Miglio and others, 2020), and slopes are usually too gentle. A run that names no functional takes r²SCAN where the tool allows that for the crystal, and otherwise PBEsol. In our tests on 15 crystals, r²SCAN's zero-point shifts were 40% over measured ones at the median. PBEsol's shifts are ABINIT's or Quantum ESPRESSO 7.5's, with our own pseudopotentials. r²SCAN's are VASP's, from displaced supercells. Our scripts join the sums and work out α, the expansion, supercells' force constants and, outside ABINIT, the longest waves.", "caveats": ["Its expansion is a learned potential's. Such potentials' expansions are typically 10 to 20% off measurement, and they often err on which axis expands more."]}, "structure": {"cell": {"a": 13.411, "b": 7.923, "c": 8.559, "beta": 119.11}, "sites": [["Rb", "4i", 0.2265, 0, 0.7223], ["Au", "2a", 0, 0, 0], ["Au", "2d", 0, 0.5, 0.5], ["I", "4i", 0.2221, 0, 0.1485], ["I", "8j", 0.0355, 0.2625, 0.3094]], "relaxed_in": "r²SCAN+rVV10", "starting_structure": "a measured one from the Crystallography Open Database"}, "values": {"zero-point_shift_of_the_gap_with_r²SCAN's_phonons_in_meV": null, "shift_of_the_gap_at_300_K_from_the_static_crystal's_with_r²SCAN's_phonons_in_meV": null, "change_of_the_gap_with_temperature_near_300_K_with_r²SCAN's_phonons_in_meV/K": null, "change_of_the_gap_with_temperature_near_300_K_at_a_fixed_lattice_with_r²SCAN's_phonons_in_meV/K": null, "zero-point_shift_of_the_gap_at_a_fixed_lattice_with_r²SCAN's_phonons_in_meV": null, "shift_of_the_gap_at_300_K_at_a_fixed_lattice_with_r²SCAN's_phonons_in_meV": null, "band_gap_at_300_K_with_r²SCAN's_phonons_in_eV": null, "Fröhlich_coupling_α_of_the_more_strongly_coupled_carrier_with_r²SCAN's_phonons": null}, "notes_on_the_results": {"notes": ["The gap with temperature, by the non-adiabatic theory of Allen, Heine and Cardona in VASP, with r²SCAN's electrons and harmonic phonons in the ground state's own cell: not settled. In r²SCAN a phonon branch is imaginary or nearly so between the wave vectors that were calculated. Either the crystal is close to a distortion or the interpolation fails, and harmonic averages can't be trusted. With harmonic phonons, Rb would move by over 0.25 Å along each axis at 300 K, which is too far for this theory. What was calculated follows, but may be far off, and counts as no value. Between the ground state's band edges this calculation has a gap of 0.60 eV.", "At a fixed lattice, zero-point motion moves the valence edge (at a point near k = (0.67, 0, −0.44)) by +28 meV and the conduction edge (at a point near k = (0, 0.5, 0)) by −27, and so the gap by −54. At 300 K these are +148, −126 and −275 meV.", "For comparison, the long-range field of polar phonons alone would bind a hole by 9 meV (α = 1.2, with ⟨√m⟩² = 0.4 electron masses), and an electron by 9 meV (α = 1.2, with ⟨√m⟩² = 0.32 electron masses). That is Fröhlich's αħω, with ε∞ = 8.9, ε₀ = 13.4 and a mean polar phonon of 7 meV. The Born charges and ε∞ are by perturbation theory in our DFT code, with r²SCAN.", "The phonons' mean energy is 9 meV. The atoms' root mean square displacements along one axis at 0 and 300 K are, in pm: Rb 6.8 and 25.7; I 5.4 and 22.4; Au 4.2 and 17.1.", "The thermal expansion is by the quasi-harmonic approximation to first order, in the learned potential PET-OMAD, on a structure that the potential relaxed and DFT didn't. Put on the ground state's own cell, it changes the volume by +0.39% at 0 K and +3.59% at 300 K, by which temperature it has changed a by +7.60%, b by +3.88% and c by −2.55%. In r²SCAN+rVV10 that moves the gap by −5 and +3 meV, with a slope of +0.627 meV/K near 300 K. Such potentials' expansions are typically 10 to 20% off measurement, and they often err on which axis expands more. A check by a second learned potential gave no usable result.", "At a fixed lattice, the gap changes by −0.813 meV/K near 300 K. With the expansion's −5 and +3 meV, its shifts at 0 and 300 K would be −59 and −272 meV, with a slope of −0.186 meV/K, but those totals count as no value. None of these shifts is settled.", "The phonons were calculated in one supercell, of 40 atoms and with one wave vector for its electrons, and interpolated to a mesh of 10×10×12, with a correction for longer polar waves. Halving that mesh moves the shifts at 0 and 300 K by 26 and 11 meV, and the slope by 0.14 meV/K, so they are rough. The sum's broadening, of 20 meV, makes the polar phonons' part of the slope a tenth or two too steep. The valence edge's shift was taken 0.06 Å⁻¹ from it, at the nearest point that the sums' meshes hold, which makes it less sure. The conduction edge's shift was taken 0.08 Å⁻¹ from it, at the nearest point that the sums' meshes hold, which makes it less sure. Some phonons come out imaginary or next to zero from the interpolation, and the imaginary ones are left out. Rb and I move so far that anharmonicity, which is left out, probably matters at 300 K. Spin–orbit coupling is left out, which with I and Au can change an edge and its shift.", "A second run, in a wider supercell, could outlast the 20 hours that a run is given here."]}, "run_times": {"this_calculation": ["Our DFT code, r²SCAN single point (10 atoms, 100 k-points): 30 s on 4 vCPUs (AMD EPYC).", "Our DFT code, r²SCAN DFPT permittivity and Born charges with their ground state (10 atoms, 100 k-points, 288-point k-mesh for the density and further k-points of its own for the field's response): 4.2 min on 16 vCPUs (AMD EPYC).", "The learned potential PET-OMAD, relaxation, and quasi-harmonic phonons in supercells (10-atom unit cell): 2.0 min on 4 vCPUs (AMD EPYC).", "Our DFT code, r²SCAN+rVV10 single point, 4 runs (10 atoms, 100 k-points): 7 to 17 s each on 16 vCPUs, summing to 44 s.", "Our DFT code, r²SCAN+rVV10 single point with band energies, 6 runs (10 atoms, 60 k-points): from 6 s (bands at 36 k-points) to 11 s (bands at 37 k-points) on 16 vCPUs (AMD EPYC), summing to 47 s.", "Our DFT code, r²SCAN+rVV10 single point with band energies, 3 runs (10 atoms, 60 k-points): from 11 s (bands at 1 k-point) to 13 s (bands at 7 k-points) on 4 vCPUs (AMD EPYC), summing to 36 s.", "The learned potential PET-MAD, relaxation, and quasi-harmonic phonons in supercells (10-atom unit cell): 2.1 min on 4 vCPUs (AMD EPYC).", "The learned potential PET-OMat, relaxation, and quasi-harmonic phonons in supercells (10-atom unit cell): 1.8 min on 4 vCPUs (AMD EPYC)."]}}